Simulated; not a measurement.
{"formula": "Ba3Tb2IrO9", "space_group": "P-3m1", "property": "effective masses", "method": {"name": "r²SCAN without spin–orbit coupling or phonons, as the bare bands' conductivity masses, averaged over each edge's carriers at 300 K", "program": "Our DFT code and BoltzTraP2 26.3.1", "known_error": "We have no test on magnets or on bands as narrow as its holes', whose masses depend strongly on the functional, and whose real carriers often hop as small polarons."}, "notes": ["A carrier's mass is the harmonic mean over directions.", "The distance to the next band is the least at one k-point, among the states within 0.1 eV of the edge.", "The masses are averaged over magnetic domains.", "Spin–orbit coupling on its heavy atoms can change the masses markedly.", "Real 4f levels, which are left out, can lie within the gap, and then take the place of a band edge.", "The moments are held in their order, which a real crystal may have lost at 300 K. Another order, even of nearly the same energy, can halve or double a heavy mass.", "Values are capped at 50 mₑ. A heavier mass is only rough, and the interpolation's noise can make it far too light.", "The remaining notes are on the crystal's structure and ground state.", "Tb is calculated as trivalent, with its 4f electrons held in the core, so their moment and levels are left out. Its PAW file is pslibrary's, regenerated with an added f projector that was set by agreement with VASP.", "Tb's filled 4f level can really lie above the anions' bands, and narrow the gap greatly.", "With spin–orbit coupling a gap in r²SCAN is usually too narrow, so it needn't be nearer the real one than the gap without.", "The ground state's values with spin–orbit coupling are our DFT code's without it, plus the changes that VASP finds in r²SCAN, since our DFT code can't add it with our PAW files that hold 4f electrons in the core.", "The magnetic orders were compared without spin–orbit coupling, which is strong on Ir, and can change which is lowest.", "r²SCAN can choose the wrong magnetic order, or give one to a crystal that really has none."], "caution": "Some of these results are doubtful; see the notes after them.", "structure": {"cell": {"a": 6.055, "c": 7.363}, "sites": [["Ba", "1a", 0, 0, 0], ["Ba", "2d", "1/3", "2/3", 0.3161], ["Tb", "2d", "1/3", "2/3", 0.8266], ["Ir", "1b", 0, 0, 0.5], ["O", "3e", 0.5, 0, 0], ["O", "6i", 0.1513, 0.8487, 0.6495]], "relaxed_in": "r²SCAN", "starting_structure": "a guess, made by putting other elements into another crystal's structure, and relaxing or resizing it with learned potentials"}, "values": {"electron_mass_mₑ": 2.4, "electron_masses_by_direction_mₑ": {"in the ab plane": 1.6, "along c": "over 50"}, "electron_density_of_states_mass_mₑ": 5.7, "effective_density_of_conduction_states_at_300_K_per_cm3": 3.5e+20, "distance_to_the_next_conduction_band_of_its_spin_eV": 0.09, "hole_mass_mₑ": 3.0, "hole_masses_by_direction_mₑ": {"in the ab plane": 2.8, "along c": 3.7}, "hole_density_of_states_mass_mₑ": 4.2, "effective_density_of_valence_states_at_300_K_per_cm3": 2.1e+20, "distance_to_the_next_valence_band_of_its_spin_eV": 0.05}, "ground_state": {"method": "r²SCAN", "program": "our DFT code", "energy_above_hull_meV_per_atom": 0, "magnetic_order_without_4f_moments": "antiferromagnetic"}, "notes_on_the_results": {"notes": ["Electrons: 1.61 mₑ in the ab plane and 130 along c, with a harmonic mean of 2.40. Their density-of-states mass, with all bands and valleys, is 5.74 mₑ. At the edge's own wavevector, the next band of its spin lies 0.30 eV higher. Among the states within 0.1 eV of the edge, that vertical distance falls to about 0.09 eV.", "The gap of these bands, 0.87 eV, is well under HSE06's, 1.94, so their edges may be other states than the real ones, or have other shapes.", "The magnetic cell is twice as large as the crystal's primitive cell. That folds the bands, so the next band can be the same one, brought from another wavevector.", "The remaining notes are on the crystal's structure and ground state.", "The ground state's band edges weren't searched for again with spin–orbit coupling, so its gap with that may be too wide.", "Without a U, the gap in r²SCAN of a compound with moments on an open d shell can be several times too narrow."]}, "run_times": {"this_property": ["Our DFT code, r²SCAN single point with band energies, 6 runs (30 atoms, 72 k-points, spin-polarised): from 46 s (bands at 1 k-point) to 5.2 min (bands at 277 k-points) on 16 vCPUs (Intel Xeon), summing to 17 min.", "BoltzTraP2, band interpolation and Boltzmann transport (30 atoms, 20 bands, 532 irreducible k-points): 9 s on 4 vCPUs (AMD EPYC).", "Together these used 4.6 vCPU-hours."]}}